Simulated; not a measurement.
{"formula": "BaNiIrZn", "space_group": "R3m", "property": "orbital make-up of the electronic states", "method": {"name": "r²SCAN, with Löwdin's projections of the states", "program": "our DFT code", "known_error": "In our tests on 61 crystals, our DFT code and VASP agreed within 0.05 eV on a centre and 1 point on a share nine times in ten, but another choice of orbitals often changes a share by 10 to 60% of itself, and typically moves a centre by 0.1 eV, or by 0.3 for an early metal's d and 0.7 for a metal's p."}, "notes": ["Our DFT code projects the states on free atoms' orbitals, made orthogonal by Löwdin's method, and our own script averages over energy, so counts and shares are approximate.", "A shell's centre is the mean energy of the middle 80% of its filled states, over all its element's atoms, and its marks are the means around their 10% and 90% points. Its count includes its share of the bonds, so a formally empty shell has one too.", "In our tests against measurement (in arXiv:1505.05245 and arXiv:2007.11150), r²SCAN put the d states of Zn and Cd 1.6 to 3.2 eV too high.", "Energies are from the Fermi level, and states are counted down to −12 eV, or −17 for Ba 5p and Zn 3d. A shell may have gaps between its marks, so its centre is a mean and needn't be a level. Weight in a distant band can pull a mark far out, and the centre too.", "Densities of states are of both spins, and are converged to about 5%, except beside narrow peaks and in dips. Those at the Fermi level are averaged over about 0.1 eV, so beside a steep edge they take in its tail.", "The rest of the states lies in shells that aren't named, such as most elements' outer s, or in no orbital, as between the atoms. Most metals' empty p shells aren't projected on, so their neighbours' counts and shares take in part of that weight.", "The empty d shell of Ba is projected on for the shares, and not for the counts.", "The d shell of Ba is wide enough to take in part of the neighbours' states, so its weight at the Fermi level can be too high.", "These states are calculated without spin–orbit coupling, which would split Ba 5p and Ir 5d."], "structure": {"cell": {"a": 4.278, "c": 16.535}, "sites": [["Ba", "3a", 0, 0, 0], ["Ni", "3a", 0, 0, 0.1846], ["Ir", "3a", 0, 0, 0.5048], ["Zn", "3a", 0, 0, 0.8133]], "relaxed_in": "r²SCAN", "starting_structure": "a calculated one from the Alexandria database"}, "values": {"filled_shells": {"Ba 5p": {"electrons_per_atom": 6.0, "centre_eV": -13.91, "lower_mark_eV": -14.2, "upper_mark_eV": -13.7}, "Ni 3d": {"electrons_per_atom": 8.9, "centre_eV": -1.86, "lower_mark_eV": -3.4, "upper_mark_eV": -0.6}, "Ir 5d": {"electrons_per_atom": 8.5, "centre_eV": -2.45, "lower_mark_eV": -4.5, "upper_mark_eV": -0.7}, "Zn 3d": {"electrons_per_atom": 10.0, "centre_eV": -7.47, "lower_mark_eV": -7.7, "upper_mark_eV": -7.0}}, "states_at_the_fermi_level_per_eV_per_atom": 0.6, "mean_states_per_eV_per_atom_in_ranges_from_the_fermi_level": {"−1.5 to 0 eV": 1.03, "−0.3 to 0 eV": 0.44, "0 to 0.3 eV": 0.55, "0 to 1.5 eV": 0.72}, "shares_at_the_fermi_level_percent": {"Ni 3d": 37, "Ir 5d": 28, "Ba 5d": 13, "Zn 3d": 1, "the rest": 21}, "states_at_the_fermi_level_per_eV_per_atom_of_its_element": {"Ba 5d": 0.32, "Ni 3d": 0.87, "Ir 5d": 0.68, "Zn 3d": 0.02}}, "ground_state": {"method": "r²SCAN", "program": "our DFT code", "energy_above_hull_meV_per_atom": 49, "magnetic_order": "none"}, "notes_on_the_results": {"notes": ["Within 1.5 eV of the Fermi level the density of states, per eV and atom and averaged over about 0.1 eV, is highest (2.27) at −0.60 eV. It stays above half of that from −0.72 to −0.48 eV. Within 1.5 eV of the Fermi level it is lowest (0.35) at −0.25 eV."]}, "run_times": {"this_property": ["Our DFT code, r²SCAN single point with density of states, 2 runs (4 atoms, 10×10×10 k-mesh, 18×18×18 k-mesh for the density of states): 20 to 24 s each on 16 vCPUs (AMD EPYC).", "Of these, the runs added for the analysis of the shells (methods run: r²SCAN) used 5.3 vCPU-minutes.", "Of these, the runs added for the analysis of the Fermi level (methods run: r²SCAN) used 6.4 vCPU-minutes.", "A calculation may also rest on runs that weren't added for it."]}}